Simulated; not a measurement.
{"material": "monolayer SnO on Ti₂CCl₂", "family": "contacts to monolayer semiconductors", "design": {"channel": "SnO", "contact": "Ti2CCl2", "face": null}, "system": "monolayer SnO on Ti₂CCl₂", "channel": "SnO", "contact": "Ti₂CCl₂", "contact_structure": "chlorine-ended MXene", "contact_face": "(0001)", "method": "One unstrained sheet on a slab of the contact, relaxed in r²SCAN+rVV10 by our DFT code, with 0.1 eV of Gaussian smearing, from a structure that the learned potential PET-MAD had chosen and relaxed. The free sheet's HSE06 band edges, with spin–orbit shifts from r²SCAN in VASP, are placed by the electrostatic potential at the sheet's innermost atoms. The values are the cells' weighted mean.", "check_against_measurements": {"summary": "Against published spectra of 18 monolayers on clean conductors (such as those of Bruix et al.), hole barriers were 0.20 eV off (root mean square, and 0.64 at worst), and the change from one channel to another 0.13 eV off, while three monolayer transistors' electron barriers (Xing et al. and Liu et al.) were 0.16 to 0.63 eV under the calculated ones. The change from one contact to another is much less sure: in those spectra it was 0.23 eV off, no better than predicting no change (0.20), and in devices, mostly of thicker flakes that were calculated as one sheet, it was 0.34 eV off against 0.42, a gain that rests on one laboratory's series, with only 5 of 14 large calculated changes measured at half their size or more. One more measured contact gave no result, as its relaxation didn't settle. A later comparison, with one spectrum each of MoSSe, WSSe, PtTe₂, phosphorene, arsenene and PbI₂ (such as that of Sakano et al.), was worse: their hole barriers were 0.38 eV off (0.73 for phosphorene), and a change of channel 0.41 eV, against 0.73 for predicting none. Beyond those, only the dichalcogenides of Mo and W, PtSe₂, InSe and GaSe were compared. The other properties, the metallic compounds and most of the other contacts weren't.", "properties": {"electron barrier": {"bar": "missed, with an error of 0.23 eV in a change of contact in spectra, against 0.20 for predicting no change, though it met the bar in devices and, over all the spectra, for a change of channel", "least_change_taken_as_resolved": "0.45 eV"}, "hole barrier": {"bar": "missed, with an error of 0.23 eV in a change of contact in spectra, against 0.20 for predicting no change, though it met the bar in devices and, over all the spectra, for a change of channel", "least_change_taken_as_resolved": "0.45 eV"}}, "failed": {"a barrier's change between two contacts, against spectra": "an error in a change of 0.23 eV, against a bar of 0.40 and 0.20 for predicting no change, though it beat that against devices"}}, "limits": "This is an ideal, clean and static contact to an undoped sheet, unlike a metal that is evaporated straight onto one. The free sheet's edges are moved rigidly, which leaves out the contact's screening of the gap and the mixing of their states. Barriers read from transistors can be far lower. Only pure Fe, Co and Ni have spin, and no charge density wave is looked for, though a contact's free top layer can relax into one. The sheet can shift one thin slab's work function by up to about 0.3 eV.", "definitions": "The electron barrier is the sheet's conduction edge less the Fermi level, and the hole barrier the Fermi level less its valence edge. The spacing is between the two facing planes of atoms. The work of separation parts the two without letting either relax.", "free_sheet": {"structure": "litharge type", "lattice_A": [3.755, 3.755], "ionisation_energy_eV": 6.131, "electron_affinity_eV": 2.143}, "values": {"electron_barrier_eV": 2.646, "hole_barrier_eV": 1.342, "work_function_of_slab_underside_eV": 4.788, "vacuum_level_change_on_adding_sheet_eV": 0.032, "rigid_work_of_separation_J_per_m2": 0.182, "spacing_between_outer_planes_A": 3.773}, "cells": [{"contact_thickness": "2 layers", "contact_strains": [0.0446, 0.0052], "area_A2": 140.99, "weight": 1, "values": {"electron_barrier_eV": 2.646, "hole_barrier_eV": 1.342, "work_function_of_slab_underside_eV": 4.788, "vacuum_level_change_on_adding_sheet_eV": 0.032, "rigid_work_of_separation_J_per_m2": 0.182, "spacing_between_outer_planes_A": 3.773}, "largest_force_eV_per_A": 0.016, "structure_from_learned_potential": {"cell_A": [[3.755, 11.265, 0.0], [-11.265, 3.755, 0.0], [0.0, 0.0, 34.256]], "symbols": ["Sn", "Sn", "O", "O", "Sn", "Sn", "O", "O", "Sn", "Sn", "O", "O", "Sn", "Sn", "O", "O", "Sn", "Sn", "O", "O", "Sn", "Sn", "O", "O", "Sn", "Sn", "O", "O", "Sn", "Sn", "O", "O", "Sn", "Sn", "O", "O", "Sn", "Sn", "O", "O", "Cl", "Cl", "Cl", "Cl", "Cl", "Cl", "Cl", "Cl", "Cl", "Cl", "Cl", "Cl", "Cl", "Cl", "Cl", "Ti", "Ti", "Ti", "Ti", "Ti", "Ti", "Ti", "Ti", "Ti", "Ti", "Ti", "Ti", "Ti", "Ti", "Ti", "C", "C", "C", "C", "C", "C", "C", "C", "C", "C", "C", "C", "C", "C", "C", "Ti", "Ti", "Ti", "Ti", "Ti", "Ti", "Ti", "Ti", "Ti", "Ti", "Ti", "Ti", "Ti", "Ti", "Ti", "Cl", "Cl", "Cl", "Cl", "Cl", "Cl", "Cl", "Cl", "Cl", "Cl", "Cl", "Cl", "Cl", "Cl", "Cl", "Cl", "Cl", "Cl", "Cl", "Cl", "Cl", "Cl", "Cl", "Cl", "Cl", "Cl", "Cl", "Cl", "Cl", "Cl", "Ti", "Ti", "Ti", "Ti", "Ti", "Ti", "Ti", "Ti", "Ti", "Ti", "Ti", "Ti", "Ti", "Ti", "Ti", "C", "C", "C", "C", "C", "C", "C", "C", "C", "C", "C", "C", "C", "C", "C", "Ti", "Ti", "Ti", "Ti", "Ti", "Ti", "Ti", "Ti", "Ti", "Ti", "Ti", "Ti", "Ti", "Ti", "Ti", "Cl", "Cl", "Cl", "Cl", "Cl", "Cl", "Cl", "Cl", "Cl", "Cl", "Cl", "Cl", "Cl", "Cl", "Cl"], "positions_A": [[-8.753, 4.414, 27.217], [-6.909, 6.308, 24.834], [-8.767, 6.304, 26.064], [-6.893, 4.434, 26.022], [-8.748, 8.182, 27.232], [-6.913, 10.068, 24.831], [-8.769, 10.063, 26.062], [-6.898, 8.19, 26.016], [-8.762, 11.939, 27.229], [-6.906, 13.828, 24.86], [-8.773, 13.826, 26.074], [-6.901, 11.944, 26.025], [-5.022, 4.451, 27.202], [-3.119, 6.302, 24.84], [-5.017, 6.315, 25.99], [-3.134, 4.441, 26.056], [-5.01, 8.193, 27.167], [-3.119, 10.068, 24.82], [-5.015, 10.066, 25.977], [-3.129, 8.19, 26.002], [-5.011, 11.932, 27.177], [-3.127, 13.823, 24.834], [-5.012, 13.817, 26.008], [-3.134, 11.943, 26.012], [-1.259, 0.674, 27.256], [0.614, 2.549, 24.9], [-1.26, 2.556, 26.092], [0.616, 0.673, 26.077], [-1.264, 4.441, 27.249], [0.623, 6.296, 24.888], [-1.258, 6.308, 26.06], [0.621, 4.429, 26.088], [-1.27, 8.193, 27.215], [0.623, 10.077, 24.885], [-1.262, 10.071, 26.045], [0.618, 8.19, 26.061], [-1.277, 11.948, 27.22], [0.628, 13.823, 24.887], [-1.263, 13.827, 26.047], [0.616, 11.95, 26.081], [0.74, 9.786, 21.153], [0.486, 6.539, 21.152], [0.235, 3.289, 21.164], [-0.017, 0.034, 21.169], [-2.01, 11.543, 21.183], [-2.262, 8.285, 21.182], [-2.512, 5.025, 21.17], [-2.764, 1.77, 21.163], [-4.775, 13.294, 21.182], [-5.021, 10.04, 21.184], [-5.266, 6.786, 21.183], [-5.516, 3.535, 21.179], [-7.777, 11.795, 21.18], [-8.03, 8.537, 21.184], [-8.278, 5.28, 21.18], [1.831, 11.362, 19.517], [1.581, 8.108, 19.516], [1.33, 4.855, 19.519], [-10.186, 5.356, 19.523], [-4.678, 1.85, 19.525], [-1.175, 9.861, 19.523], [-1.425, 6.606, 19.52], [-1.674, 3.351, 19.519], [-7.433, 3.602, 19.528], [-3.927, 11.613, 19.53], [-4.177, 8.359, 19.529], [-4.427, 5.105, 19.526], [-6.682, 13.366, 19.526], [-6.932, 10.111, 19.529], [-7.182, 6.856, 19.53], [-0.092, 11.444, 18.43], [-0.342, 8.191, 18.428], [-0.591, 4.936, 18.428], [-0.841, 1.682, 18.428], [-2.845, 13.197, 18.437], [-3.096, 9.943, 18.436], [-3.346, 6.689, 18.434], [-3.596, 3.434, 18.432], [-9.352, 3.684, 18.434], [-5.848, 11.694, 18.436], [-6.098, 8.44, 18.437], [-6.349, 5.187, 18.436], [2.664, 9.692, 18.428], [-8.85, 10.192, 18.43], [-9.101, 6.938, 18.433], [0.742, 9.777, 17.332], [0.492, 6.523, 17.332], [0.243, 3.268, 17.333], [-0.007, 0.014, 17.334], [-2.013, 11.53, 17.338], [-2.263, 8.276, 17.336], [-2.513, 5.022, 17.335], [-2.763, 1.767, 17.333], [-4.764, 13.281, 17.339], [-5.014, 10.027, 17.34], [-5.265, 6.774, 17.339], [-5.516, 3.519, 17.338], [-7.766, 11.779, 17.336], [-8.016, 8.524, 17.337], [-8.268, 5.271, 17.338], [1.836, 11.348, 15.697], [1.585, 8.094, 15.697], [1.335, 4.84, 15.697], [-10.18, 5.34, 15.697], [-4.673, 1.836, 15.697], [-1.168, 9.846, 15.697], [-1.418, 6.592, 15.697], [-1.669, 3.338, 15.697], [-7.426, 3.588, 15.697], [-3.922, 11.598, 15.697], [-4.172, 8.344, 15.697], [-4.422, 5.09, 15.697], [-6.675, 13.351, 15.697], [-6.926, 10.096, 15.697], [-7.176, 6.842, 15.697], [0.751, 9.763, 12.479], [0.501, 6.508, 12.479], [0.25, 3.254, 12.479], [0.0, 0.0, 12.479], [-2.003, 11.515, 12.479], [-2.253, 8.261, 12.479], [-2.503, 5.006, 12.479], [-2.754, 1.752, 12.479], [-4.756, 13.267, 12.479], [-5.006, 10.013, 12.479], [-5.257, 6.759, 12.479], [-5.507, 3.504, 12.479], [-7.76, 11.765, 12.479], [-8.01, 8.511, 12.479], [-8.261, 5.257, 12.479], [1.836, 11.348, 10.834], [1.585, 8.094, 10.834], [1.335, 4.84, 10.834], [-10.18, 5.34, 10.834], [-4.673, 1.836, 10.834], [-1.168, 9.846, 10.834], [-1.418, 6.592, 10.834], [-1.669, 3.338, 10.834], [-7.426, 3.588, 10.834], [-3.922, 11.598, 10.834], [-4.172, 8.344, 10.834], [-4.422, 5.09, 10.834], [-6.675, 13.351, 10.834], [-6.926, 10.096, 10.834], [-7.176, 6.842, 10.834], [-0.083, 11.432, 9.739], [-0.334, 8.177, 9.739], [-0.584, 4.923, 9.739], [-0.834, 1.669, 9.739], [-2.837, 13.184, 9.739], [-3.087, 9.93, 9.739], [-3.338, 6.675, 9.739], [-3.588, 3.421, 9.739], [-9.346, 3.671, 9.739], [-5.841, 11.682, 9.739], [-6.091, 8.428, 9.739], [-6.342, 5.173, 9.739], [2.67, 9.679, 9.739], [-8.845, 10.18, 9.739], [-9.095, 6.926, 9.739], [0.751, 9.763, 8.643], [0.501, 6.508, 8.643], [0.25, 3.254, 8.643], [0.0, 0.0, 8.643], [-2.003, 11.515, 8.643], [-2.253, 8.261, 8.643], [-2.503, 5.006, 8.643], [-2.754, 1.752, 8.643], [-4.756, 13.267, 8.643], [-5.006, 10.013, 8.643], [-5.257, 6.759, 8.643], [-5.507, 3.504, 8.643], [-7.76, 11.765, 8.643], [-8.01, 8.511, 8.643], [-8.261, 5.257, 8.643], [1.836, 11.348, 7.0], [1.585, 8.094, 7.0], [1.335, 4.84, 7.0], [-10.18, 5.34, 7.0], [-4.673, 1.836, 7.0], [-1.168, 9.846, 7.0], [-1.418, 6.592, 7.0], [-1.669, 3.338, 7.0], [-7.426, 3.588, 7.0], [-3.922, 11.598, 7.0], [-4.172, 8.344, 7.0], [-4.422, 5.09, 7.0], [-6.675, 13.351, 7.0], [-6.926, 10.096, 7.0], [-7.176, 6.842, 7.0]]}, "structure_after_dft": {"cell_A": [[3.755, 11.265, 0.0], [-11.265, 3.755, 0.0], [0.0, 0.0, 34.256]], "symbols": ["Sn", "Sn", "O", "O", "Sn", "Sn", "O", "O", "Sn", "Sn", "O", "O", "Sn", "Sn", "O", "O", "Sn", "Sn", "O", "O", "Sn", "Sn", "O", "O", "Sn", "Sn", "O", "O", "Sn", "Sn", "O", "O", "Sn", "Sn", "O", "O", "Sn", "Sn", "O", "O", "Cl", "Cl", "Cl", "Cl", "Cl", "Cl", "Cl", "Cl", "Cl", "Cl", "Cl", "Cl", "Cl", "Cl", "Cl", "Ti", "Ti", "Ti", "Ti", "Ti", "Ti", "Ti", "Ti", "Ti", "Ti", "Ti", "Ti", "Ti", "Ti", "Ti", "C", "C", "C", "C", "C", "C", "C", "C", "C", "C", "C", "C", "C", "C", "C", "Ti", "Ti", "Ti", "Ti", "Ti", "Ti", "Ti", "Ti", "Ti", "Ti", "Ti", "Ti", "Ti", "Ti", "Ti", "Cl", "Cl", "Cl", "Cl", "Cl", "Cl", "Cl", "Cl", "Cl", "Cl", "Cl", "Cl", "Cl", "Cl", "Cl", "Cl", "Cl", "Cl", "Cl", "Cl", "Cl", "Cl", "Cl", "Cl", "Cl", "Cl", "Cl", "Cl", "Cl", "Cl", "Ti", "Ti", "Ti", "Ti", "Ti", "Ti", "Ti", "Ti", "Ti", "Ti", "Ti", "Ti", "Ti", "Ti", "Ti", "C", "C", "C", "C", "C", "C", "C", "C", "C", "C", "C", "C", "C", "C", "C", "Ti", "Ti", "Ti", "Ti", "Ti", "Ti", "Ti", "Ti", "Ti", "Ti", "Ti", "Ti", "Ti", "Ti", "Ti", "Cl", "Cl", "Cl", "Cl", "Cl", "Cl", "Cl", "Cl", "Cl", "Cl", "Cl", "Cl", "Cl", "Cl", "Cl"], "positions_A": [[-8.763, 4.422, 27.208], [-6.9, 6.31, 24.849], [-8.768, 6.305, 26.042], [-6.895, 4.43, 26.019], [-8.762, 8.181, 27.219], [-6.904, 10.064, 24.851], [-8.77, 10.062, 26.05], [-6.897, 8.187, 26.024], [-8.764, 11.939, 27.223], [-6.9, 13.818, 24.862], [-8.771, 13.819, 26.052], [-6.896, 11.94, 26.03], [-5.027, 4.438, 27.208], [-3.134, 6.306, 24.865], [-5.02, 6.311, 26.024], [-3.14, 4.433, 26.05], [-5.02, 8.189, 27.197], [-3.13, 10.059, 24.852], [-5.016, 10.062, 26.012], [-3.136, 8.184, 26.033], [-5.014, 11.936, 27.196], [-3.135, 13.816, 24.848], [-5.014, 13.814, 26.022], [-3.137, 11.938, 26.021], [-1.259, 0.675, 27.229], [0.616, 2.549, 24.879], [-1.262, 2.553, 26.054], [0.617, 0.672, 26.048], [-1.264, 4.43, 27.23], [0.616, 6.304, 24.886], [-1.262, 6.305, 26.054], [0.618, 4.426, 26.059], [-1.268, 8.186, 27.225], [0.614, 10.066, 24.886], [-1.264, 10.063, 26.051], [0.615, 8.185, 26.059], [-1.273, 11.945, 27.219], [0.616, 13.821, 24.879], [-1.266, 13.82, 26.041], [0.613, 11.944, 26.059], [0.738, 9.79, 21.074], [0.484, 6.542, 21.074], [0.232, 3.291, 21.082], [-0.02, 0.035, 21.092], [-2.011, 11.547, 21.101], [-2.262, 8.289, 21.098], [-2.513, 5.031, 21.091], [-2.764, 1.776, 21.082], [-4.775, 13.295, 21.1], [-5.022, 10.042, 21.099], [-5.269, 6.79, 21.098], [-5.516, 3.537, 21.099], [-7.779, 11.797, 21.1], [-8.031, 8.539, 21.102], [-8.281, 5.284, 21.101], [1.828, 11.364, 19.438], [1.578, 8.11, 19.438], [1.327, 4.856, 19.44], [-10.189, 5.357, 19.444], [-4.68, 1.852, 19.445], [-1.176, 9.862, 19.443], [-1.427, 6.608, 19.441], [-1.676, 3.354, 19.439], [-7.435, 3.603, 19.45], [-3.929, 11.614, 19.449], [-4.179, 8.36, 19.448], [-4.429, 5.106, 19.446], [-6.684, 13.367, 19.447], [-6.935, 10.112, 19.449], [-7.184, 6.858, 19.45], [-0.092, 11.447, 18.37], [-0.342, 8.193, 18.369], [-0.591, 4.938, 18.368], [-0.841, 1.684, 18.369], [-2.845, 13.199, 18.376], [-3.096, 9.945, 18.376], [-3.346, 6.691, 18.374], [-3.597, 3.436, 18.372], [-9.352, 3.686, 18.375], [-5.848, 11.696, 18.377], [-6.098, 8.442, 18.377], [-6.349, 5.188, 18.377], [2.664, 9.694, 18.37], [-8.85, 10.194, 18.371], [-9.101, 6.94, 18.373], [0.744, 9.777, 17.298], [0.494, 6.522, 17.298], [0.244, 3.268, 17.299], [-0.005, 0.013, 17.3], [-2.011, 11.529, 17.303], [-2.262, 8.275, 17.301], [-2.512, 5.021, 17.3], [-2.761, 1.766, 17.299], [-4.763, 13.28, 17.304], [-5.013, 10.026, 17.304], [-5.264, 6.773, 17.304], [-5.515, 3.519, 17.303], [-7.765, 11.778, 17.302], [-8.016, 8.524, 17.303], [-8.267, 5.27, 17.304], [1.836, 11.348, 15.653], [1.585, 8.094, 15.653], [1.335, 4.84, 15.653], [-10.18, 5.34, 15.653], [-4.673, 1.836, 15.653], [-1.168, 9.846, 15.653], [-1.418, 6.592, 15.653], [-1.669, 3.338, 15.653], [-7.426, 3.588, 15.653], [-3.922, 11.598, 15.653], [-4.172, 8.344, 15.653], [-4.422, 5.09, 15.653], [-6.675, 13.351, 15.653], [-6.926, 10.096, 15.653], [-7.176, 6.842, 15.653], [0.751, 9.763, 12.514], [0.501, 6.508, 12.514], [0.25, 3.254, 12.514], [0.0, 0.0, 12.514], [-2.003, 11.515, 12.514], [-2.253, 8.261, 12.514], [-2.503, 5.006, 12.514], [-2.754, 1.752, 12.514], [-4.756, 13.267, 12.514], [-5.006, 10.013, 12.514], [-5.257, 6.759, 12.514], [-5.507, 3.504, 12.514], [-7.76, 11.765, 12.514], [-8.01, 8.511, 12.514], [-8.261, 5.257, 12.514], [1.836, 11.348, 10.865], [1.585, 8.094, 10.865], [1.335, 4.84, 10.865], [-10.18, 5.34, 10.865], [-4.673, 1.836, 10.865], [-1.168, 9.846, 10.865], [-1.418, 6.592, 10.865], [-1.669, 3.338, 10.865], [-7.426, 3.588, 10.865], [-3.922, 11.598, 10.865], [-4.172, 8.344, 10.865], [-4.422, 5.09, 10.865], [-6.675, 13.351, 10.865], [-6.926, 10.096, 10.865], [-7.176, 6.842, 10.865], [-0.083, 11.432, 9.793], [-0.334, 8.177, 9.793], [-0.584, 4.923, 9.793], [-0.834, 1.669, 9.793], [-2.837, 13.184, 9.793], [-3.087, 9.93, 9.793], [-3.338, 6.675, 9.793], [-3.588, 3.421, 9.793], [-9.346, 3.671, 9.793], [-5.841, 11.682, 9.793], [-6.091, 8.428, 9.793], [-6.342, 5.173, 9.793], [2.67, 9.679, 9.793], [-8.845, 10.18, 9.793], [-9.095, 6.926, 9.793], [0.751, 9.763, 8.722], [0.501, 6.508, 8.722], [0.25, 3.254, 8.722], [0.0, 0.0, 8.722], [-2.003, 11.515, 8.722], [-2.253, 8.261, 8.722], [-2.503, 5.006, 8.722], [-2.754, 1.752, 8.722], [-4.756, 13.267, 8.722], [-5.006, 10.013, 8.722], [-5.257, 6.759, 8.722], [-5.507, 3.504, 8.722], [-7.76, 11.765, 8.722], [-8.01, 8.511, 8.722], [-8.261, 5.257, 8.722], [1.836, 11.348, 7.073], [1.585, 8.094, 7.073], [1.335, 4.84, 7.073], [-10.18, 5.34, 7.073], [-4.673, 1.836, 7.073], [-1.168, 9.846, 7.073], [-1.418, 6.592, 7.073], [-1.669, 3.338, 7.073], [-7.426, 3.588, 7.073], [-3.922, 11.598, 7.073], [-4.172, 8.344, 7.073], [-4.422, 5.09, 7.073], [-6.675, 13.351, 7.073], [-6.926, 10.096, 7.073], [-7.176, 6.842, 7.073]]}}], "run_times": ["starting structure from the learned potential PET-MAD (190 atoms): 82 s on 16 vCPUs (AMD EPYC).", "r²SCAN+rVV10 relaxation in our DFT code (190 atoms): 832 s on 60 vCPUs (Intel Xeon).", "r²SCAN+rVV10 single point in our DFT code (190 atoms): 288 s on 60 vCPUs (AMD EPYC).", "r²SCAN+rVV10 single points on the whole and its two parts in our DFT code (190 atoms): 197 s on 60 vCPUs (AMD EPYC)."]}